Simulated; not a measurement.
{"formula": "Sr3AuAl3Si2", "space_group": "P-62m", "property": "optical response and colour of a metal", "method": {"name": "r²SCAN", "program": "dft", "known_error": "In our tests on 21 metals, its reflectance near 633 nm missed the measured one by 4 percentage points in the median, but by 19 to 28 in copper, TiN and AuAl₂, and in an earlier test by 38 in VN."}, "notes": ["The spectrum is that of independent particles, without local fields or spin–orbit coupling. The free electrons' damping isn't calculated, but taken as 0.1 eV. The transitions between bands are smeared by 0.1 eV, and their lifetimes, which would smooth peaks and dips, are left out.", "A reflectance is a flat surface's at normal incidence, and the colour is that of its mirror reflection in daylight. They and ε are means over polarisations. The film is free-standing and has that mean ε, and the sunlight is AM1.5G. The sphere is far smaller than the wavelength, and a value for a range is a mean over photon energy. The dip is the lowest clear local minimum from 390 to 750 nm, and its place is only rough.", "The lowest plasmon is taken as the first energy at which ε₁ rises through zero with an ε₂ under 2, or under 5 if that zero is sharp. The strongest peak of energy loss can lie far higher. Over 8 eV ε₁ often grazes zero, so the plasmon can be many eV wide, and another zero could have counted. Its energy hasn't been tested against measurement."], "values": {"unscreened_plasma_energy_of_free_electrons_eV": 1.91, "polarisation_of_plasmon_and_onset": "none, as they are those of the mean ε", "lowest_plasmon_eV": 13.19, "interband_onset_eV": null, "reflectance_percent": {"450 nm": 52, "550 nm": 60, "633 nm": 57, "650 nm": 57}, "permittivity_at_633_nm": {"ε1": 6.5, "ε2": 29}, "dip_in_reflectance": {"wavelength_nm": 450, "reflectance_percent": 52}, "interband_ε2": {"0.5 eV": 6.9, "0.75 eV": 11, "1 eV": 20, "1.25 eV": 31, "1.5 eV": 34, "2 eV": 29, "3 eV": 18, "5 eV": 4.7}, "colour_CIELAB": {"L*": 81, "a*": -2, "b*": 5, "C*": 5}, "sunlight_absorbed_by_an_opaque_piece_percent": 45, "daylight_through_a_10_nm_film_percent": 17, "width_of_hyperbolic_range_eV": 0.0, "absorption_of_a_small_sphere_in_water_um2_per_um3": {"400 to 700 nm": 13, "700 to 1350 nm": 3.1}, "mean_interband_ε2_from_800_to_2500_nm": 21}, "structure": {"cell": {"a": 7.218, "c": 4.578}, "sites": [["Sr", "3f", 0.4268, 0, 0], ["Au", "1a", 0, 0, 0], ["Al", "3g", 0.7645, 0, 0.5], ["Si", "2d", "1/3", "2/3", 0.5]], "relaxed_in": "r²SCAN", "starting_structure": "a calculated one from the Alexandria database"}, "ground_state": {"method": "r²SCAN", "program": "dft", "energy_above_hull_meV_per_atom": 89, "magnetic_order": "none"}, "notes_on_the_results": {"notes": ["The mean ε₁ first rises through zero at 0.33 eV, but with an ε₂ of 16 that is too damped to count as a plasmon. The lowest zero that is sharp, or has little loss, is the plasmon at 13.19 eV.", "Up to 8 eV, the mean ε₂ of the transitions between bands has a local peak of 34 at 1.5 eV. It is already over 1 at 0.3 eV, the lowest energy that is looked at, so no onset is given. A clear window, in which it stays under 1 just above the plasmon, is looked for only where the plasmon lies under 5 eV.", "At 633 nm, by axis, ε is 12 + 29i across c and −3.9 + 28i along c. Depending on the polarisation, it reflects 55% across c and 61% along c, a contrast of 6 points.", "The absorption of a small sphere of it in water has no strong, clear peak between 0.5 and 5 eV, but rises to 118 μm² per μm³ by 5 eV. The sphere's plasmon needs ε₁ near −3.5 and a small ε₂.", "From 3.17 eV to 3.66 eV, ε₁ is negative for one polarisation and positive for another, and that is the widest of several such stretches. But to count as hyperbolic it has to be larger in size than ε₂ in both, and no such range is 0.05 eV wide. Within that stretch it comes nearest at 3.40 eV, where ε is −10 + 13i across c and 3.0 + 9.2i along c."]}, "run_times": {"this_property": ["r²SCAN single point with independent-particle optics (9 atoms, 360 k-points, 108 bands, k·p interpolation between the k-points): 80 s on 4 vCPUs (AMD EPYC)."]}}